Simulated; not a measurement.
{"formula": "LiTiSi2O6", "space_group": "C2/c", "property": "orbital make-up of the electronic states", "method": {"name": "r²SCAN+U (U = 1.4 eV on Ti), with Löwdin's projections of the states", "program": "our DFT code", "known_error": "In our tests on eleven compounds of Cr to Ni, VASP's U, which acts on other orbitals than our DFT code's, gave the d states 1 to 9 points more of the valence edge, in one made the lowest empty state another band's, and moved the d states' centre up by up to 0.4 eV and the anion's p down by up to 0.6 in the five where those were compared, while another choice of orbitals often changes a share by 10 to 60% of itself."}, "notes": ["Our DFT code projects the states on free atoms' orbitals, made orthogonal by Löwdin's method, and our own script averages over energy, so counts and shares are approximate.", "A shell's centre is the mean energy of the middle 80% of its filled states, over all its element's atoms, and its marks are the means around their 10% and 90% points. Its count includes its share of the bonds, so a formally empty shell has one too.", "What a shell has below the lowest energy that is counted, as in the 2s bands of N, O and F, is left out, so its count can be short.", "Energies are from the valence-band top, and states are counted down to −12 eV. A shell may have gaps between its marks, so its centre is a mean and needn't be a level. Weight in a distant band can pull a mark far out, and the centre too.", "The U lowers the filled states of the shell that it acts on and raises the empty ones, so these figures depend on its size.", "The shares of the highest filled and the lowest empty state are means over any states that are degenerate with them. Those within 0.3 eV can differ, since a flatter band nearby can outweigh that state.", "The rest of the states lies in shells that aren't named, such as most elements' outer s, or in no orbital, as between the atoms. Most metals' empty p shells aren't projected on, so their neighbours' counts and shares take in part of that weight.", "The remaining notes are on the crystal's structure and ground state.", "The measured crystal that matches it was made under high pressure, and may be only metastable at normal pressure.", "r²SCAN+U can choose the wrong magnetic order, or give one to a crystal that really has none.", "A U can give moments to a compound with one d electron that really has none, as it does the metal SrVO₃, and VO₂, whose ions really pair."], "caution": "The crystal's structure or ground state is in some doubt; see the notes after the results.", "values": {"filled_shells": {"Ti 3d": {"electrons_per_atom": 2.1, "centre_eV": -3.36, "lower_mark_eV": -7.3, "upper_mark_eV": -0.1}, "Si 3p": {"electrons_per_atom": 0.9, "centre_eV": -7.13, "lower_mark_eV": -9.3, "upper_mark_eV": -4.7}, "O 2p": {"electrons_per_atom": 5.2, "centre_eV": -5.33, "lower_mark_eV": -8.5, "upper_mark_eV": -3.4}}, "shares_within_0.3_eV_of_the_valence_band_top_percent": {"Ti 3d": 84, "O 2p": 13, "Si 3p": 1, "the rest": 2}, "shares_within_0.3_eV_of_the_conduction_band_bottom_percent": {"Ti 3d": 88, "O 2p": 8, "Si 3p": 1, "the rest": 2}, "shares_of_the_highest_filled_state_percent": {"Ti 3d": 84, "O 2p": 13, "the rest": 2}, "shares_of_the_lowest_empty_state_percent": {"Ti 3d": 87, "O 2p": 9, "Si 3p": 2, "the rest": 2}, "other_spins_edge_below_the_valence_band_top_eV": 2.98, "other_spins_edge_above_the_conduction_band_bottom_eV": 0.57, "top_and_bottom_have_opposite_spins": false}, "structure": {"cell": {"a": 9.617, "b": 8.879, "c": 5.335, "beta": 109.93}, "sites": [["Li", "4e", 0, 0.2503, 0.25], ["Ti", "4e", 0, 0.5987, 0.25], ["Si", "8f", 0.1992, 0.088, 0.7266], ["O", "8f", 0.1193, 0.4159, 0.1586], ["O", "8f", 0.1255, 0.2513, 0.6558], ["O", "8f", 0.1433, -0.0079, 0.4498]], "relaxed_in": "r²SCAN+U (U = 1.4 eV on Ti)", "starting_structure": "a measured one from the Crystallography Open Database"}, "ground_state": {"method": "r²SCAN+U", "program": "our DFT code", "energy_above_hull_meV_per_atom": 0, "magnetic_order": "ferromagnetic", "kind_of_order_is_decided_in_this_method": false}, "notes_on_the_results": {"notes": ["The remaining notes are on the crystal's structure and ground state.", "The magnetic order is undecided, since the lowest states are too close to rank with confidence.", "The electrons with a U may settle in several states, and this is the lowest that a search found in this cell."]}, "run_times": {"this_property": ["Our DFT code, r²SCAN+U single point with density of states (20 atoms, 80 k-points, 891-point k-mesh for the density of states, spin-polarised): 48 s on 16 vCPUs (AMD EPYC)."]}}